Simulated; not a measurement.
{"formula": "SbO2", "space_group": "C2/c", "property": "Bader charges", "method": {"name": "r²SCAN, with Bader's analysis of the density", "program": "our DFT code", "known_error": "In our tests on over 100 crystals, our DFT code's and VASP's mean charges of an element differed by 0.01 e in the median, and by about 0.3 e at most, in perchlorates, where our DFT code's match a calculation with all the electrons."}, "notes": ["Sites are numbered by element in the order of the structure's list, and are given only where an element's atoms differ by 0.05 e or more.", "A Bader charge is not an oxidation state: in a salt it's usually smaller, and in an alloy it also counts how the atoms share the space.", "Our own script averages the atoms' charges, and gives any maximum of the density on a bond between two like atoms of a non-metal or metalloid to those atoms.", "The values leave out spin–orbit coupling.", "The remaining notes are on the crystal's structure and ground state.", "The gap in r²SCAN is typically 20 to 30% too narrow, by our tests."], "values": {"mean_charges_e": {"Sb": 2.59, "O": -1.29}, "charges_of_unlike_sites_e": {"Sb1": 3.13, "Sb2": 2.04}, "mean_basin_volumes_Å3": {"Sb": 13.2, "O": 12.7}}, "structure": {"cell": {"a": 12.126, "b": 4.864, "c": 5.406, "beta": 104.22}, "sites": [["Sb", "4c", 0.25, 0.25, 0], ["Sb", "4e", 0, 0.2124, 0.25], ["O", "8f", 0.0938, 0.0876, 0.9657], ["O", "8f", 0.1924, 0.4484, 0.6761]], "relaxed_in": "r²SCAN", "starting_structure": "a measured one from the Crystallography Open Database"}, "ground_state": {"method": "r²SCAN", "program": "our DFT code", "energy_above_hull_meV_per_atom": 0, "magnetic_order": "none"}, "run_times": {"this_property": ["Our DFT code, r²SCAN single point with Bader charges (12 atoms, 240 k-points): 10 s on 4 vCPUs (AMD EPYC)."]}}